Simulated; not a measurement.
{"formula": "LiZr2(PO4)3", "space_group": "R-3c", "property": "band gap under pressure", "method": {"name": "r²SCAN, from cells of slightly less and more volume with the shape and atoms relaxed, at 0 K", "program": "dft", "known_error": "In our tests of r²SCAN on nine mostly stiff crystals without moments, the gap's dE/d ln V was on average 1.0 eV from the measured one and its dE/dP 7 meV per GPa, though a soft crystal's error per GPa can be many times that."}, "notes": ["The remaining notes are on the crystal's structure and ground state.", "A real form can lie above another if it is made at high pressure or temperature. DFT can also misrank two forms, as r²SCAN puts rutile above anatase, and hcp Co above bcc.", "The gap in r²SCAN is typically 20 to 30% too narrow, by our tests."], "structure": {"cell": {"a": 8.852, "c": 21.896}, "sites": [["Li", "6b", 0, 0, 0], ["Zr", "12c", 0, 0, 0.1424], ["P", "18e", 0.2941, 0, 0.25], ["O", "36f", 0.0018, 0.1949, 0.307], ["O", "36f", 0.0205, 0.1906, 0.92]], "relaxed_in": "r²SCAN", "starting_structure": "a calculated one from the Materials Project"}, "values": {"gap_slope_with_pressure_meV_per_GPa": 14.0, "gap_slope_with_log_volume_eV": -1.05, "least_direct_gap_slope_with_log_volume_eV": -1.05, "hydrostatic_bulk_modulus_GPa": 75.3}, "ground_state": {"method": "r²SCAN", "program": "dft", "energy_above_hull_meV_per_atom": 18, "band_gap_eV": 4.92, "magnetic_order": "none"}, "notes_on_the_results": {"notes": ["With 2% less and more volume (steps of 0.02 in ln V), and the shape and atoms relaxed, the pressure changes by +1.57 and −1.45 GPa, which is a bulk modulus of 75.3 GPa. Each 1% of volume changes a by 0.19% and c by 0.62%.", "The r²SCAN gap changes by +22 meV when squeezed and by −20 meV when stretched, so dE/d ln V is −1.05 eV and dE/dP is 14.0 meV per GPa.", "The gap stays direct, so the least direct gap has nearly the same slope.", "The remaining notes are on the crystal's structure and ground state.", "The crystal lies 18 meV per atom above another structure of this formula, a measured one (COD 1520927) in space group P2_1/c."]}, "run_times": {"this_property": ["r²SCAN relaxation in a fixed cell, 5 runs (36 atoms, 108 k-points): from 17 s (3 steps) to 34 s (7 steps) on 16 vCPUs (AMD EPYC), summing to 1.9 min.", "r²SCAN single point with band energies, 3 runs (36 atoms, bands at 24 k-points): from 10 s to 11 s (both of those: 3×3×3 k-mesh) on 16 vCPUs (AMD EPYC), summing to 31 s.", "Together these used 39 vCPU-minutes."]}}